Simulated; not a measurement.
{"defect": "a dangling bond on O, backed by one Hf", "passivant": "H", "place": "2.0 Å into the amorphous HfO₂ from interface 1, monolayer MoS₂ under amorphous HfO₂", "stack": "amorphous HfO₂ on monolayer MoS₂", "series": ["one dangling bond's passivants (at H194, a dangling bond on O, backed by one Hf) in a stack of amorphous HfO₂ on monolayer MoS₂, by the passivant", "H on the dangling bonds in a stack of amorphous HfO₂ on monolayer MoS₂", "H, at the dangling bond that H194 leaves in a stack of amorphous HfO₂ on monolayer MoS₂, and in stacks of the same bonding, by the sheet's metal"], "model": "The clean cell has 198 atoms and is 12.7 × 11.0 Å in the plane. It repeats 6 Å of monolayer MoS₂ and 13 Å of amorphous HfO₂, with no vacuum. The periodic stack alternates unstrained monolayer MoS₂ with amorphous HfO₂, whose outermost O atoms are 11 Å apart, across van der Waals gaps. One S atom has a weak bond of 2.9 Å to an exposed Hf. The oxide's faces have 2.9 hydroxyl groups per nm². The oxide was melted and quenched alone, between flat walls, on the learned potential NEP89, and then annealed on the learned potential PET-MAD, while a restraint kept the film from polarising along the normal. This one was chosen from 8 that r²SCAN+rVV10 relaxed, by their energies, gaps, built-in fields and odd coordinations. r²SCAN+rVV10 aged it by keeping whichever of 252 local disturbances lowered it without ordering the glass further, and relaxed its atoms and its period. It is one model of many possible local structures.", "method": "Plane-wave PAW DFT in our DFT code, with waves that fade out about a cutoff of 510 eV and end at 561, the one k-point (¼, ¼, ¼) and 0.01 eV of Gaussian smearing. The meta-GGA r²SCAN and the screened hybrid HSE06 each relaxed all the atoms, at a fixed lattice. In this stack r²SCAN has rVV10 and HSE06 has D3(BJ), and the others have no dispersion. In the model that corrects for periodic images, the sheet has its bulk crystal's permittivities over one layer's spacing, and a further 0.6 Å of vacuum, with smoothed edges, parts it from the insulator on each side. That width was fitted to the far atoms' potentials in 58 charged states of such stacks with glasses, and in five with h-BN. The learned potential PET-MAD, which knows no charge, relaxed 20 starts of the bare defect and 13 with the passivant, and proposed their forms. Rough neutral single points, and then the relaxed states' orbitals, suggested which charges could be stable with the Fermi level between about -0.8 and 3.7 eV on HSE06's scale below. No charge past ±4 was tried, nor past ±2 in a cell that differs from the clean one only by an O atom or an added H. r²SCAN relaxed the likeliest forms, and any that were built by rule, with the charge +3, +2, +1, 0 or −1 when bare and 0 with the passivant. In each charge that the passivated one held, it also relaxed any new form among the lowest two that another learned potential found from those forms and 32 or more distortions. HSE06 relaxed the lowest of them, and further starts. Each charge's lowest state was then solved again with a free spin and a search for lower electronic states. A charge counts only if it stays at the defect, and its periodic images are removed by this study's own solution of Komsa and Pasquarello's model for layered dielectrics. The single points are only of the charges that HSE06 holds. So small a cell can't show a shallow level. A layer's band edges are calculated apart, in the same functional on a k-mesh, and lined up by the potential at its inner atoms. They are the bulk material's, and lack a thin layer's confinement, though a monolayer's are those of the lone sheet. A crystal's have r²SCAN's shift from spin–orbit coupling, which nothing else has, and a glass's lie in the tails of its bands. No energy has vibrations or temperature.", "known_errors": "Against 10 measured activation energies of H₂'s reaction with dangling bonds and of the H's loss, with zero-point terms, HSE06 was 0.35 eV off on average (16% of their size). That missed our marks, but beat predicting no change between like cases. The others' mean misses were: HISS 0.36 eV (17%), r²SCAN 0.39 eV (18%). At the Si and Ge of a channel, its barriers counted from H₂ in the gas were on average 0.33 eV too low (21%), and its energies to free an H atom 0.48 eV too high (18%). Some of the measured barriers count from H₂ dissolved in the oxide, which could move that first error by 0.1 eV (6%) either way. Those are all in Si, SiGe, SiC or SiO₂, and no other material's, passivant's or step's energy was checked. r²SCAN's anharmonic X–H stretches were on average 2.6% from 12 measured ones, some of them on free surfaces. That failed our check, as it did no better between like cases than predicting no change. Against 10 measured levels of dangling bonds at Si and SiC under SiO₂, HSE06 was 0.58 eV off on average (28% of the gap). That failed our check, as it did no better between like cases than predicting no change. On Si its +1/0 levels were on average 0.31 eV too low (28%), and its 0/−1 levels 0.13 eV too high (12%). On SiC those of a C adatom over a second-layer C, which may not be the measured centre, were 2.01 eV too high (62%). Against 46 measured levels of main-group defects in bulk crystals, placed in the middle of such stacks' channels, HSE06 gave a value for 43, and was 0.13 eV off on average (7% of the gap). That missed our marks, but beat predicting no change between like cases. Against 24 measured levels of transition metals placed likewise, HSE06 was 0.18 eV off on average (13% of the gap). That passed our check. Against 9 measured levels in insulators, which are less surely assigned, HSE06 gave a value for 7, and was 0.54 eV off on average (8% of the insulator's calculated gap), mostly too low. That missed our marks, but beat predicting no change between like cases. Against 36 measured valence offsets at insulators, HSE06 was 0.73 eV off on average (36% of their size), mostly too low. That missed our marks, but beat predicting no change between like cases. HSE06's isotropic hyperfine couplings were a median of 22% from 9 measured ones. That missed our marks, but beat predicting no change between like cases. A 4×4 k-mesh moved r²SCAN's formation energies of seven defects by up to 0.03 eV (about 1%) in a stack on Si that is 12 Å wide, and a Si vacancy's by 0.18 eV (about 5%) in one of 11 Å. The search for forms had one round unless the method says two, and it can miss a lower one, above all in a glass. After one round, a harder search put some charge over 0.1 eV lower in r²SCAN in 18 of 70 random defects, by 0.55 eV on average (19% of those formation energies) and up to 1.3. After two, a third round did so in 8 of 50 others, by 0.47 eV on average (23% of those formation energies) and up to 1.0. A state with fewer than two unpaired electrons had our DFT code's light search for lower electronic states, and its standard one lowered none of 180 such states. In 139 defects, VASP's r²SCAN levels on the same structures differed by 0.02 eV on average (0.8% of the first layer's HSE06 gap). In 73 cases drawn at random, a wider search from another seed found a passivated form over 0.1 eV lower in r²SCAN for 21, by up to 3.44 eV (74% of its binding energy). In 69 cases, VASP's r²SCAN binding energy on the same structures differed by 0.03 eV on average (0.5%).", "notes": ["The passivated site is the clean stack's own, which was built round this H.", "In each charge the search preferred forms in which the passivant stays as a cap on that atom. One with other bonds can be lower.", "The lone interstitial: In HSE06's charge +1 it brings the new bond O119–H199.", "Bare: The defect may have further levels in its own layer's wider gap, since a charge whose orbital lies in the bands of monolayer MoS₂ can't be kept on it here.", "With the passivant: No other charge was run, as no form had an orbital at the defect that could take one in that range. This cell can't show a shallow level.", "With the passivant: The defect may have further levels in its own layer's wider gap, since a charge whose orbital lies in the bands of monolayer MoS₂ can't be kept on it here."], "conventions": "Edges, levels and orbitals count from each functional's own valence edge of monolayer MoS₂, where that layer comes nearest to the bare defect, though a lone interstitial inside that layer counts from the edge at its own place. A built-in field makes that edge vary with depth, which moves any energy that changes the charge. A binding energy is what it takes to remove the passivant, and a reaction energy is negative where passivation gives energy off. An energy at an edge or at mid-gap has the Fermi level there in monolayer MoS₂, and each defect in its lowest held charge. Atoms keep their numbers in the clean stack, added ones follow those, and z runs across the layers. Each near atom is at its periodic image nearest the defect, so a bond may cross the cell's edge. An IAO charge is an atom's charge in our DFT code's intrinsic atomic orbitals.", "band_edges_eV": {"HSE06": {"monolayer MoS₂": {"valence": 0.0, "conduction": 2.12}, "amorphous HfO₂": {"valence": -0.83, "conduction": 4.72}}, "HISS": {"monolayer MoS₂": {"valence": 0.0, "conduction": 2.14}, "amorphous HfO₂": {"valence": -1.27, "conduction": 5.09}}, "TASK": {"monolayer MoS₂": {"valence": 0.0, "conduction": 1.76}, "amorphous HfO₂": {"valence": -0.37, "conduction": 4.95}}, "r²SCAN": {"monolayer MoS₂": {"valence": 0.0, "conduction": 1.73}, "amorphous HfO₂": {"valence": -0.43, "conduction": 3.99}}}, "binding_energy_eV": {"against a free H atom": {"with both in charge 0": {"HSE06": 5.33, "HISS": 5.33, "r²SCAN": 5.06}, "at the valence edge": {"HSE06": 4.39, "HISS": 4.3, "r²SCAN": 4.78}, "at mid-gap": {"HSE06": 5.11, "HISS": 5.26, "r²SCAN": 4.77}, "at the conduction edge": {"HSE06": 4.05, "HISS": 4.19, "r²SCAN": 3.9}}, "against interstitial H, as found at one place 5.4 Å into the amorphous HfO₂": {"at the valence edge, where HSE06 gives that the charge +1": {"HSE06": -0.55, "r²SCAN": 0.27}, "at mid-gap, where HSE06 gives that the charge +1": {"HSE06": 1.22, "r²SCAN": 1.12}, "at the conduction edge, where HSE06 gives that the charge +1": {"HSE06": 1.22, "r²SCAN": 1.12}}}, "reaction_energy_at_mid-gap_eV": {"exchanging atoms with H₂ molecules": {"HSE06": -2.84, "HISS": -3.0, "r²SCAN": -2.43}}, "effect on the gap of monolayer MoS₂": {"bare, it has a deep level in the gap; with the passivant, it is neutral across the gap": ["HSE06", "HISS", "r²SCAN"]}, "lowest_held_charges_as_the_Fermi_level_rises_through_that_gap": {"bare": {"HSE06": ["+1", "−1"], "HISS": ["+1", "−1"], "TASK": ["+1", "0", "−1"], "r²SCAN": ["+1", "0", "−1"]}, "passivated": {"HSE06": ["0"], "HISS": ["0"], "r²SCAN": ["0"]}}, "charge_transition_levels_eV": {"bare": {"+1/0, which are never the lowest together in HSE06": {"HSE06": 0.94, "HISS": 1.04, "TASK": 0.27, "r²SCAN": 0.27}, "+1/−1": {"HSE06": 0.89, "HISS": 1.02, "TASK": 0.38, "r²SCAN": 0.42}, "0/−1, which are never the lowest together in HSE06": {"HSE06": 0.84, "HISS": 1.0, "TASK": 0.49, "r²SCAN": 0.58}}, "passivated": "No deep level was found."}, "agreement_of_the_functionals": {"spread_of_the_binding_energy_at_mid-gap": "0.49 eV, or 10% of HSE06's binding energy", "all_give_the_reaction_with_the_elements_one_sign": true, "all_give_one_effect_on_the_gap": true}, "bare_at_mid-gap_in_HSE06": [{"charge": "−1", "net_spin_moment_mu_B": 0, "atoms": [{"atom": "O121", "bonds_angstrom": {"Hf79": 1.886, "Hf77": 2.066}, "bond_angles_degrees": [144.4], "iao_charge": -0.73, "iao_charge_in_the_clean_stack": -0.77}], "new_bonds_angstrom": {"Hf52–O143": 2.27, "Hf58–O159": 2.5, "Hf63–O168": 2.8, "Hf77–O121": 2.07}, "largest_move_of_a_host_atom_angstrom": {"within 5 Å": 1.13, "beyond": 0.29}, "localised_orbitals": [{"eV": -0.08, "spin": "both", "filling": 1.0, "share_on_the_near_atoms": 0.9, "largest_shares": {"O121": 0.46, "O138": 0.14, "O183": 0.11, "O120": 0.07}}], "included_correction_for_periodic_images_eV": 0.04}], "passivated_in_HSE06": [{"charge": "0", "net_spin_moment_mu_B": 0, "atoms": [{"atom": "O121", "bonds_angstrom": {"H194": 0.969, "Hf79": 1.925}, "bond_angles_degrees": [124.0], "iao_charge": -0.77, "iao_charge_in_the_clean_stack": -0.77}, {"atom": "H194", "bonds_angstrom": {"O121": 0.969}, "iao_charge": 0.37, "iao_charge_in_the_clean_stack": 0.37}], "distances_across_the_defect_angstrom": {"O121–H194": 0.97}, "largest_move_of_a_host_atom_angstrom": {"within 5 Å": 0.01, "beyond": 0.01}, "included_correction_for_periodic_images_eV": 0.0, "near_atoms_angstrom": {"H194": [-0.21, -0.43, -0.05], "O121": [0.21, 0.43, 0.05], "Hf79": [0.69, 1.19, 1.76], "O183": [-1.19, -1.98, 0.3], "O120": [0.98, -1.49, 2.06], "O138": [-2.88, 0.76, 0.14], "Hf77": [-2.92, -1.13, 0.79], "O141": [-1.22, 2.22, 2.06], "S36": [1.14, 1.01, -2.9], "O167": [2.59, 0.56, 1.93], "S21": [-0.44, -1.74, -2.88], "O170": [1.05, 3.12, 0.98], "Hf53": [0.07, -3.27, 1.16], "H191": [2.51, -2.46, -0.36], "O100": [-0.02, 0.35, 3.57], "S24": [-2.03, 1.0, -2.87], "O168": [-2.8, -0.33, 2.67], "O155": [2.44, -3.05, 0.4], "Hf59": [3.1, -1.46, 2.1]}}], "hydrogen's_vibrations_in_r²SCAN": {"charge": "0", "stretches_with_only_that_bond's_atoms_moving_per_cm": [{"bond": "O121–H194", "length_angstrom": 0.974, "with_H": {"harmonic": 3537, "anharmonic_fundamental": 3274}, "with_D": {"harmonic": 2575, "anharmonic_fundamental": 2437}}], "harmonic_modes_of_its_H_with_all_other_atoms_held_per_cm": [654, 711, 3435], "their_zero_point_energy_eV": {"H": 0.298, "D": 0.211}}, "higher_forms_with_the_passivant": {"charge 0": {"r²SCAN": [{"eV_higher": 0.07, "net_spin_moment_mu_B": 0}]}}, "run_times": ["r²SCAN relaxation in our DFT code, 47 runs (197 to 199 atoms): 98 to 1,050 s each on 16 vCPUs (AMD EPYC, Intel Xeon).", "search of the defect's forms with the learned potential PET-MAD, 4 runs (197 to 199 atoms): 202 to 496 s each on 16 vCPUs (AMD EPYC).", "r²SCAN single point with a search for lower states in our DFT code, 6 runs (197 to 199 atoms): 229 to 556 s each on 16 vCPUs (AMD EPYC).", "r²SCAN rough single points on the proposed forms in our DFT code, 10 runs (197 to 199 atoms): 87 to 205 s each on 16 vCPUs (AMD EPYC).", "HSE06 relaxation in our DFT code, 9 runs (197 to 199 atoms): 401 to 5,177 s each on 16 vCPUs (AMD EPYC, AMD EPYC 9755, Intel Xeon).", "HSE06 single point with a search for lower states in our DFT code, 5 runs (197 to 199 atoms): 56 to 59 s each on one H200.", "HSE06 relaxation in our DFT code, 3 runs (197 atoms): 27 to 37 s each on one H200.", "HISS single point with a search for lower states in our DFT code, 3 runs (197 atoms): 76 to 87 s each on one H200.", "HISS single point with a search for lower states in our DFT code, 2 runs (198 atoms): 80 to 92 s each on one H100.", "TASK single point with a search for lower states in our DFT code, 4 runs (197 to 198 atoms): 264 to 665 s each on 16 vCPUs (AMD EPYC).", "r²SCAN relaxation in our DFT code, 6 runs (198 atoms): 13 to 28 s each on one H100.", "relaxations with a learned potential, and not DFT, 7 runs (198 to 199 atoms): 5 to 17 s each on one shared H100.", "r²SCAN single point with a search for lower states in our DFT code, 2 runs (198 to 199 atoms): 25 s each on one H100.", "HSE06 relaxation in our DFT code (198 atoms): 21 s on one H100.", "HSE06 single point with a search for lower states in our DFT code (198 atoms): 65 s on one H100.", "r²SCAN displacements of hydrogen in our DFT code (198 atoms): 942 s on 16 vCPUs (AMD EPYC 9755).", "HSE06 single point with a search for lower states in our DFT code (199 atoms): 1,641 s on 32 vCPUs (AMD EPYC)."]}